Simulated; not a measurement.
{"formula": "C22H30FeO4", "space_group": "P-1", "property": "effective masses", "method": {"name": "r²SCAN+rVV10 without spin–orbit coupling or phonons, as the bare bands' conductivity masses, averaged over each edge's carriers at 300 K", "program": "The DFT code and BoltzTraP2 26.3.1"}, "notes": ["A carrier's mass is the harmonic mean over directions.", "The distance to the next band is the least at one k-point, among the states within 0.1 eV of the edge.", "A density-of-states mass gives the effective density of states at 300 K, and can lie under the conductivity mass where a band isn't parabolic.", "Values are capped at 50 mₑ. A heavier mass is only rough, and the interpolation's noise can make it far too light.", "The remaining notes are on the crystal's structure and ground state.", "In a crystal of molecules, the gap in r²SCAN+rVV10 was typically 35 to 45% narrower than by G₀W₀ in our tests."], "values": {"electron_mass_mₑ": 19, "electron_masses_by_direction_mₑ": {"at 6° from [1−10]": 12, "at 17° from [111]": 21, "at 26° from [11−1]": 35}, "electron_density_of_states_mass_mₑ": 11, "effective_density_of_conduction_states_at_300_K_per_cm3": 9.1e+20, "conduction_bottom_at": "Γ", "distance_to_the_next_conduction_band_eV": 0.0, "hole_mass_mₑ": "over 50", "hole_masses_by_direction_mₑ": {"at 6° from a": "over 50", "at 2° from b": "over 50", "at 2° from the normal to the ab plane": "over 50"}, "hole_density_of_states_mass_mₑ": 26, "effective_density_of_valence_states_at_300_K_per_cm3": 3.4e+21, "valence_top_at": "Γ", "distance_to_the_next_valence_band_eV": 0.02}, "structure": {"cell": {"a": 6.118, "b": 8.03, "c": 10.168, "alpha": 84.14, "beta": 76.04, "gamma": 82.69}, "sites": [["Fe", "1a", 0, 0, 0], ["H", "2i", 0.0627, 0.7859, 0.2262], ["H", "2i", 0.0568, 0.6093, 0.694], ["H", "2i", 0.0564, 0.1177, 0.4075], ["H", "2i", 0.1034, 0.4277, 0.8024], ["H", "2i", 0.1514, 0.1941, 0.541], ["H", "2i", 0.1915, 0.2861, 0.0359], ["H", "2i", 0.24, 0.4333, 0.6275], ["H", "2i", 0.235, 0.586, 0.9633], ["H", "2i", 0.3096, 0.0196, 0.4544], ["H", "2i", 0.3003, 0.5265, 0.1969], ["H", "2i", 0.3398, 0.0279, 0.7599], ["H", "2i", 0.3919, 0.9788, 0.1016], ["H", "2i", 0.3736, 0.6374, 0.3202], ["H", "2i", 0.4546, 0.7162, 0.9015], ["H", "2i", 0.4808, 0.339, 0.8523], ["C", "2i", 0.0376, 0.9162, 0.1898], ["C", "2i", 0.1067, 0.1801, 0.0889], ["C", "2i", 0.1333, 0.8206, 0.8665], ["C", "2i", 0.1752, 0.9849, 0.8034], ["C", "2i", 0.183, 0.5085, 0.7154], ["C", "2i", 0.2121, 0.0182, 0.1233], ["C", "2i", 0.2036, 0.1378, 0.4438], ["C", "2i", 0.3057, 0.6742, 0.8788], ["C", "2i", 0.3833, 0.5754, 0.7491], ["C", "2i", 0.4401, 0.5712, 0.2277], ["C", "2i", 0.4929, 0.6942, 0.6324], ["O", "2i", 0.3242, 0.2522, 0.3419], ["O", "2i", 0.4271, 0.7371, 0.5295]], "relaxed_in": "r²SCAN+rVV10", "starting_structure": "a measured one from the Crystallography Open Database"}, "ground_state": {"method": "r²SCAN+rVV10", "program": "dft", "energy_above_hull_meV_per_atom": 149, "magnetic_order": "none"}, "notes_on_the_results": {"notes": ["Holes, whose edge lies at Γ: 82 mₑ at 6° from a, 600 at 2° from b and 5400 at 2° from the normal to the ab plane, with a harmonic mean of 210. Their density-of-states mass, with all bands and valleys, is 26.2 mₑ. At the edge's own wavevector, the next band lies 0.03 eV lower. Among the states within 0.1 eV of the edge, that vertical distance falls to about 0.02 eV.", "The remaining notes are on the crystal's structure and ground state.", "Its volume ends 8% smaller than in the measured structure from which it began. The calculation leaves out thermal and zero-point expansion."], "on_the_method": {"known_error": "We have no test on crystals of molecules or on bands as narrow as its electrons' and holes', whose masses depend strongly on the functional, and whose real carriers often hop as small polarons."}}, "run_times": {"this_property": ["r²SCAN+rVV10 single point with band energies, 4 runs (57 atoms, 24 k-points): from 16 s (bands at 224 k-points) to 44 s (bands at 320 k-points) on 16 vCPUs, summing to 2.1 min.", "BoltzTraP2, band interpolation and Boltzmann transport (57 atoms, 6 bands, 254 irreducible k-points): 4 s on 4 vCPUs (AMD EPYC).", "Together these used 34 vCPU-minutes."]}}